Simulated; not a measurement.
{"material": "amorphous Si₀.₉Lu₀.₁O₁.₉₅ on Si", "family": "amorphous insulators on silicon, germanium and other cubic channels", "design": {"channel": "Si", "host": "Si", "guest": "Lu", "share": 0.1, "nitrogen": 0}, "what": "one periodic stack of amorphous Si₀.₉Lu₀.₁O₁.₉₅ and Si(001), with two interfaces", "formula": "Lu4O98Si126", "method": "A stack is periodic, with two abrupt interfaces on Si(001), and has no native oxide, interlayer, hydrogen or fixed charge. The insulator has just enough extra anions to take the electrons of the faces' cut bonds. The insulator was melted and quenched between the faces by the learned potential PET-MAD, with every mass set to 25 u, under restraints that keep the channel whole, its back bonds free of anions, the anions apart and the film unpolarised. Then r²SCAN relaxed it for up to about eight steps at one k-point, with the channel's inner planes held, and lined up the two sides by the potentials at their atoms. The insulator's edges are medians over 6 cells of the glass alone, which PET-MAD quenched and r²SCAN relaxed. They are from PBE0 with 1/ε∞ of exact exchange, in one snapshot of PET-MAD's zero-point and 300 K vibrations. The channel's edges are HSE06's at r²SCAN's lattice, with the valence edge raised as spin–orbit coupling raises r²SCAN's. The code is our DFT code, but for the channel's lattice and spin–orbit shift and the glass's ε∞, which are VASP's.", "check_against_measurements": {"summary": "This method failed its check, against internal photoemission from one group on 12 channels and photoemission from seven groups on silicon. Between channels, a change in the insulator's conduction edge over the channel's valence edge was 0.68 eV off (root mean square), where 0.5 was allowed and predicting no change gives 0.70. A change of insulator was 0.69 eV off for electrons, against 0.64, and 0.87 for holes, against 0.92. Without silica, both were about twice as far off as predicting no change. Against internal photoemission, the conduction edges of insulators other than silica lay 0.5 eV too low on silicon, on average, and 0.5 eV too high on germanium. Barriers for holes were 0.7 eV too high on average, and Al₂O₃'s and HfO₂'s on silicon 0.9 to 2.3 eV too high. Nine of the alloy channels weren't compared, SiGe among them. The channel's gap, which the barrier for electrons subtracts, is unchecked, as are the density, the permittivity and the bonds.", "properties": {}}, "caveats": ["The potential feels no long-range field, and it sets where the ions near the interface end up, and so the interface's dipole. Melting eight pairs again in r²SCAN moved their mean barriers by up to 0.7 eV, and the standard errors leave that out.", "A stack has a gap if r²SCAN gives it over 0.3 eV at its one k-point. The others are averaged in, and the mean is unsound if they are the majority.", "By our own rule, a cell is partly crystallised if its cations' strongest Bragg peak is over half a perfect crystal's. Glassy ones have 0.15 to 0.4 of it, and some lie between.", "The hybrid's gaps of these glasses can miss those of real films by about 2 eV either way. Silica's is 9.9 eV against a measured 8.9 (Afanas'ev and Stesmans, 2000)."], "against_photoemission": "This very pair wasn't compared. In the check's SiO₂ on Si, the insulator's conduction edge over the channel's valence edge is 0.11 eV below the median of 3 series of measurements (whose values span 0.2 eV), and the barrier for holes is 1.13 eV above the median of 5 series of measurements (whose values span 0.5 eV). This design may miss by another amount.", "this_stack": {"electron_barrier_ev": 5.172, "hole_barrier_ev": 2.619, "r2scan_gap_at_one_k_point_ev": 0.417}, "mean_of_all_stacks": {"electron_barrier_ev": 2.852, "hole_barrier_ev": 4.941, "percent_with_a_gap": 90.0}, "partly_crystallised": false, "strongest_bragg_peak_of_the_cations": 0.178, "mean_atom_of_the_channel_faces": {"bonds_to_insulator_anions": 1.812, "bonds_to_insulator_cations": 0.0, "bonds_along_the_face": 0.125, "share_with_under_four_bonds": 0.062}, "largest_force_left_ev_angstrom": 0.092, "quench_ps": 13.8, "structure_from_learned_potential": {"lattice_angstrom": [[10.88, 0.0, 0.0], [0.0, 10.88, 0.0], [0.0, 0.0, 32.398]], "sites_fractional": [["Si", 0.9977, 0.9931, 0.4192], ["Si", 0.2501, 0.3043, 0.4291], ["Si", 0.0243, 0.5315, 0.4167], ["Si", 0.2317, 0.7421, 0.4185], ["Si", 0.5436, 0.0408, 0.4157], ["Si", 0.7077, 0.1993, 0.4157], ["Si", 0.4787, 0.4871, 0.4185], ["Si", 0.7846, 0.7873, 0.4204], ["Si", 0.1239, 0.3835, 0.3759], ["Si", 0.3647, 0.1361, 0.3865], ["Si", 0.1253, 0.878, 0.3746], ["Si", 0.3761, 0.6318, 0.377], ["Si", 0.6222, 0.3707, 0.3795], ["Si", 0.8787, 0.1274, 0.3771], ["Si", 0.6299, 0.8797, 0.377], ["Si", 0.8736, 0.6326, 0.378], ["Si", 0.001, 0.2532, 0.3358], ["Si", 0.2549, 0.007, 0.3379], ["Si", 0.0004, 0.751, 0.3345], ["Si", 0.2539, 0.5043, 0.335], ["Si", 0.493, 0.2487, 0.3378], ["Si", 0.7554, 0.0017, 0.3346], ["Si", 0.5034, 0.7531, 0.336], ["Si", 0.7489, 0.4993, 0.3378], ["Si", 0.125, 0.125, 0.2938], ["Si", 0.375, 0.375, 0.2938], ["Si", 0.125, 0.625, 0.2938], ["Si", 0.375, 0.875, 0.2938], ["Si", 0.625, 0.125, 0.2938], ["Si", 0.875, 0.375, 0.2938], ["Si", 0.625, 0.625, 0.2938], ["Si", 0.875, 0.875, 0.2938], ["Si", 0.0, 0.0, 0.2519], ["Si", 0.25, 0.25, 0.2519], ["Si", 0.0, 0.5, 0.2519], ["Si", 0.25, 0.75, 0.2519], ["Si", 0.5, 0.0, 0.2519], ["Si", 0.75, 0.25, 0.2519], ["Si", 0.5, 0.5, 0.2519], ["Si", 0.75, 0.75, 0.2519], ["Si", 0.125, 0.375, 0.2099], ["Si", 0.375, 0.125, 0.2099], ["Si", 0.125, 0.875, 0.2099], ["Si", 0.375, 0.625, 0.2099], ["Si", 0.625, 0.375, 0.2099], ["Si", 0.875, 0.125, 0.2099], ["Si", 0.625, 0.875, 0.2099], ["Si", 0.875, 0.625, 0.2099], ["Si", 0.0, 0.25, 0.1679], ["Si", 0.25, 0.0, 0.1679], ["Si", 0.0, 0.75, 0.1679], ["Si", 0.25, 0.5, 0.1679], ["Si", 0.5, 0.25, 0.1679], ["Si", 0.75, 0.0, 0.1679], ["Si", 0.5, 0.75, 0.1679], ["Si", 0.75, 0.5, 0.1679], ["Si", 0.125, 0.125, 0.1259], ["Si", 0.375, 0.375, 0.1259], ["Si", 0.125, 0.625, 0.1259], ["Si", 0.375, 0.875, 0.1259], ["Si", 0.625, 0.125, 0.1259], ["Si", 0.875, 0.375, 0.1259], ["Si", 0.625, 0.625, 0.1259], ["Si", 0.875, 0.875, 0.1259], ["Si", 0.9957, 0.0053, 0.0839], ["Si", 0.2482, 0.2493, 0.0838], ["Si", 0.002, 0.5036, 0.0818], ["Si", 0.2459, 0.7494, 0.0855], ["Si", 0.5099, 0.9916, 0.0835], ["Si", 0.7503, 0.2467, 0.0834], ["Si", 0.5058, 0.4965, 0.0857], ["Si", 0.7559, 0.7442, 0.0816], ["Si", 0.1221, 0.3712, 0.0404], ["Si", 0.3875, 0.1286, 0.045], ["Si", 0.1176, 0.876, 0.0438], ["Si", 0.3712, 0.6168, 0.048], ["Si", 0.6311, 0.377, 0.0418], ["Si", 0.8682, 0.1195, 0.0391], ["Si", 0.6299, 0.863, 0.0384], ["Si", 0.8878, 0.6308, 0.0351], ["Si", 0.9697, 0.2719, 0.0004], ["Si", 0.2762, 0.9789, 0.0132], ["Si", 0.0016, 0.7827, 0.9907], ["Si", 0.2849, 0.4643, 0.0049], ["Si", 0.4956, 0.2607, 0.0009], ["Si", 0.7726, 0.9669, 0.9953], ["Si", 0.4638, 0.7607, 0.0053], ["Si", 0.7666, 0.4869, 0.9982], ["O", 0.3684, 0.8755, 0.9957], ["O", 0.9247, 0.306, 0.7592], ["Lu", 0.4511, 0.1347, 0.5524], ["Si", 0.0017, 0.251, 0.9097], ["O", 0.3593, 0.379, 0.6491], ["Si", 0.8619, 0.0441, 0.7815], ["Si", 0.485, 0.9079, 0.5021], ["O", 0.7367, 0.1104, 0.6636], ["O", 0.698, 0.5453, 0.9585], ["O", 0.7749, 0.3386, 0.5294], ["O", 0.5051, 0.7623, 0.4985], ["Si", 0.6417, 0.0553, 0.6298], ["O", 0.5787, 0.161, 0.7266], ["Lu", 0.1619, 0.9118, 0.5033], ["O", 0.8147, 0.4912, 0.5827], ["Si", 0.4974, 0.5233, 0.7553], ["Si", 0.3807, 0.5971, 0.9346], ["Si", 0.7025, 0.2255, 0.5093], ["O", 0.9248, 0.3783, 0.9071], ["O", 0.1571, 0.8487, 0.7143], ["O", 0.2988, 0.6781, 0.9039], ["O", 0.4855, 0.5777, 0.6413], ["O", 0.6195, 0.686, 0.8914], ["O", 0.1421, 0.9145, 0.5672], ["O", 0.533, 0.973, 0.4599], ["O", 0.86, 0.671, 0.5397], ["O", 0.7841, 0.0686, 0.8233], ["O", 0.008, 0.3805, 0.5347], ["Si", 0.7462, 0.5968, 0.7144], ["O", 0.263, 0.7118, 0.569], ["Si", 0.6284, 0.5569, 0.9129], ["Si", 0.3514, 0.1638, 0.821], ["Si", 0.0904, 0.4281, 0.4971], ["O", 0.9703, 0.3443, 0.6814], ["O", 0.0749, 0.0349, 0.4581], ["O", 0.645, 0.574, 0.5263], ["O", 0.4236, 0.8635, 0.8518], ["O", 0.6319, 0.903, 0.7313], ["Si", 0.0554, 0.603, 0.8406], ["Si", 0.8806, 0.3735, 0.5618], ["O", 0.6682, 0.6762, 0.5964], ["O", 0.6177, 0.5971, 0.7381], ["O", 0.1312, 0.2154, 0.7339], ["O", 0.0607, 0.6571, 0.7956], ["O", 0.4681, 0.6884, 0.9622], ["O", 0.3826, 0.3556, 0.9933], ["O", 0.805, 0.7313, 0.7266], ["Si", 0.188, 0.8145, 0.5993], ["O", 0.2658, 0.8769, 0.6381], ["O", 0.548, 0.3838, 0.7634], ["O", 0.9187, 0.5375, 0.848], ["O", 0.1345, 0.6289, 0.4244], ["O", 0.242, 0.9035, 0.9059], ["Si", 0.1766, 0.3503, 0.8478], ["O", 0.5803, 0.9554, 0.5381], ["O", 0.2571, 0.4711, 0.5843], ["O", 0.2735, 0.8082, 0.4592], ["O", 0.8083, 0.3028, 0.8421], ["Si", 0.0178, 0.3558, 0.6347], ["Si", 0.8763, 0.3698, 0.718], ["O", 0.3361, 0.087, 0.8629], ["O", 0.0128, 0.7915, 0.4904], ["O", 0.0832, 0.7324, 0.6219], ["O", 0.7242, 0.5672, 0.6661], ["O", 0.5394, 0.9861, 0.6582], ["O", 0.0819, 0.717, 0.8739], ["O", 0.8164, 0.8945, 0.526], ["Si", 0.7243, 0.9787, 0.5512], ["O", 0.6678, 0.146, 0.8891], ["O", 0.9927, 0.473, 0.4614], ["O", 0.4785, 0.0016, 0.9185], ["O", 0.3238, 0.2442, 0.577], ["O", 0.2462, 0.5926, 0.6604], ["Si", 0.2752, 0.3413, 0.6091], ["Si", 0.0413, 0.2284, 0.773], ["O", 0.4026, 0.8461, 0.7049], ["O", 0.7262, 0.9638, 0.6007], ["O", 0.7774, 0.7355, 0.4669], ["Si", 0.2696, 0.9009, 0.6884], ["O", 0.866, 0.3759, 0.9892], ["O", 0.5481, 0.2019, 0.9585], ["O", 0.8486, 0.5073, 0.7327], ["O", 0.3725, 0.3898, 0.4329], ["O", 0.2788, 0.0489, 0.6996], ["O", 0.6777, 0.7787, 0.7997], ["Si", 0.4991, 0.247, 0.7566], ["O", 0.572, 0.1481, 0.6006], ["O", 0.0872, 0.3039, 0.8121], ["O", 0.311, 0.3038, 0.8342], ["O", 0.8758, 0.9051, 0.4247], ["O", 0.2698, 0.0985, 0.7845], ["O", 0.5356, 0.5572, 0.4575], ["O", 0.2702, 0.5312, 0.9606], ["Si", 0.2627, 0.1469, 0.736], ["O", 0.1748, 0.5407, 0.5128], ["O", 0.4533, 0.5887, 0.7963], ["Si", 0.841, 0.427, 0.8685], ["Si", 0.7324, 0.8264, 0.7582], ["O", 0.9161, 0.144, 0.8891], ["Si", 0.1775, 0.7669, 0.9081], ["O", 0.4881, 0.1782, 0.8016], ["Si", 0.0985, 0.6136, 0.6519], ["O", 0.8865, 0.8766, 0.9802], ["O", 0.1477, 0.289, 0.6286], ["Si", 0.3718, 0.9574, 0.8842], ["O", 0.0001, 0.0917, 0.7879], ["Lu", 0.0199, 0.7478, 0.7415], ["Si", 0.7458, 0.6041, 0.5614], ["O", 0.7456, 0.3129, 0.7051], ["Si", 0.372, 0.517, 0.6677], ["O", 0.0958, 0.7613, 0.952], ["Si", 0.7914, 0.1652, 0.861], ["O", 0.1584, 0.4965, 0.8526], ["O", 0.0286, 0.6274, 0.6943], ["O", 0.8045, 0.1034, 0.7409], ["O", 0.484, 0.5041, 0.9168], ["O", 0.6076, 0.7669, 0.668], ["Si", 0.876, 0.7746, 0.5049], ["O", 0.1348, 0.2752, 0.8894], ["O", 0.7062, 0.4649, 0.884], ["O", 0.864, 0.8986, 0.7701], ["O", 0.4022, 0.5182, 0.7165], ["O", 0.0387, 0.5003, 0.6258], ["O", 0.1759, 0.3208, 0.473], ["Si", 0.5951, 0.0894, 0.9285], ["Lu", 0.534, 0.7209, 0.8345], ["Si", 0.5218, 0.6159, 0.5036], ["O", 0.3661, 0.253, 0.7345], ["O", 0.9202, 0.2955, 0.6022], ["O", 0.0252, 0.2153, 0.9579], ["Si", 0.7152, 0.1688, 0.7082], ["O", 0.5566, 0.228, 0.5084], ["O", 0.4053, 0.5612, 0.5273], ["O", 0.757, 0.2213, 0.4619], ["O", 0.3609, 0.9744, 0.5169], ["Si", 0.2731, 0.5743, 0.5499], ["Si", 0.5417, 0.8775, 0.6917], ["O", 0.6995, 0.0162, 0.9552], ["O", 0.7602, 0.1132, 0.5354], ["Si", 0.6174, 0.6439, 0.6418]]}, "structure_after_r2scan": {"lattice_angstrom": [[10.88, 0.0, 0.0], [0.0, 10.88, 0.0], [0.0, 0.0, 32.398]], "sites_fractional": [["Si", 0.9985, 0.9901, 0.4204], ["Si", 0.2481, 0.2999, 0.4288], ["Si", 0.0217, 0.5268, 0.4165], ["Si", 0.2289, 0.7373, 0.4194], ["Si", 0.5433, 0.0362, 0.4194], ["Si", 0.7044, 0.2006, 0.4171], ["Si", 0.4748, 0.4844, 0.4188], ["Si", 0.7832, 0.7861, 0.4199], ["Si", 0.1227, 0.3799, 0.3756], ["Si", 0.3668, 0.1322, 0.388], ["Si", 0.1265, 0.8769, 0.374], ["Si", 0.3747, 0.6307, 0.376], ["Si", 0.6208, 0.3698, 0.3787], ["Si", 0.876, 0.1282, 0.3776], ["Si", 0.6278, 0.881, 0.3776], ["Si", 0.8713, 0.6299, 0.3781], ["Si", 0.9998, 0.2511, 0.3358], ["Si", 0.256, 0.0072, 0.3382], ["Si", 0.9992, 0.7492, 0.3353], ["Si", 0.2517, 0.5024, 0.3353], ["Si", 0.4912, 0.2469, 0.3382], ["Si", 0.7546, 0.0008, 0.3353], ["Si", 0.5035, 0.7535, 0.3362], ["Si", 0.7476, 0.4983, 0.3375], ["Si", 0.125, 0.125, 0.2938], ["Si", 0.375, 0.375, 0.2938], ["Si", 0.125, 0.625, 0.2938], ["Si", 0.375, 0.875, 0.2938], ["Si", 0.625, 0.125, 0.2938], ["Si", 0.875, 0.375, 0.2938], ["Si", 0.625, 0.625, 0.2938], ["Si", 0.875, 0.875, 0.2938], ["Si", 0.0, 0.0, 0.2519], ["Si", 0.25, 0.25, 0.2519], ["Si", 0.0, 0.5, 0.2519], ["Si", 0.25, 0.75, 0.2519], ["Si", 0.5, 0.0, 0.2519], ["Si", 0.75, 0.25, 0.2519], ["Si", 0.5, 0.5, 0.2519], ["Si", 0.75, 0.75, 0.2519], ["Si", 0.125, 0.375, 0.2099], ["Si", 0.375, 0.125, 0.2099], ["Si", 0.125, 0.875, 0.2099], ["Si", 0.375, 0.625, 0.2099], ["Si", 0.625, 0.375, 0.2099], ["Si", 0.875, 0.125, 0.2099], ["Si", 0.625, 0.875, 0.2099], ["Si", 0.875, 0.625, 0.2099], ["Si", 0.0, 0.25, 0.1679], ["Si", 0.25, 0.0, 0.1679], ["Si", 0.0, 0.75, 0.1679], ["Si", 0.25, 0.5, 0.1679], ["Si", 0.5, 0.25, 0.1679], ["Si", 0.75, 0.0, 0.1679], ["Si", 0.5, 0.75, 0.1679], ["Si", 0.75, 0.5, 0.1679], ["Si", 0.125, 0.125, 0.1259], ["Si", 0.375, 0.375, 0.1259], ["Si", 0.125, 0.625, 0.1259], ["Si", 0.375, 0.875, 0.1259], ["Si", 0.625, 0.125, 0.1259], ["Si", 0.875, 0.375, 0.1259], ["Si", 0.625, 0.625, 0.1259], ["Si", 0.875, 0.875, 0.1259], ["Si", 0.9947, 0.0057, 0.0842], ["Si", 0.2476, 0.2504, 0.0844], ["Si", 0.0017, 0.5036, 0.0817], ["Si", 0.2468, 0.7489, 0.0856], ["Si", 0.5097, 0.9909, 0.0838], ["Si", 0.7499, 0.247, 0.0833], ["Si", 0.5056, 0.4966, 0.0858], ["Si", 0.7567, 0.7433, 0.0818], ["Si", 0.1218, 0.3713, 0.0404], ["Si", 0.3881, 0.1316, 0.0461], ["Si", 0.1148, 0.8744, 0.0443], ["Si", 0.3715, 0.6166, 0.0481], ["Si", 0.6303, 0.3777, 0.0419], ["Si", 0.8676, 0.1195, 0.039], ["Si", 0.63, 0.8621, 0.0389], ["Si", 0.8873, 0.6303, 0.0346], ["Si", 0.9696, 0.2714, 0.0005], ["Si", 0.2815, 0.974, 0.0182], ["Si", 0.0002, 0.7827, 0.9908], ["Si", 0.2849, 0.4649, 0.0053], ["Si", 0.4948, 0.2618, 0.0011], ["Si", 0.7715, 0.9666, 0.996], ["Si", 0.4649, 0.7596, 0.0053], ["Si", 0.7663, 0.4857, 0.998], ["O", 0.3684, 0.8751, 0.9965], ["O", 0.9198, 0.3073, 0.7598], ["Lu", 0.4538, 0.1215, 0.5559], ["Si", 0.9993, 0.2452, 0.9099], ["O", 0.3741, 0.3791, 0.6464], ["Si", 0.8523, 0.0447, 0.7833], ["Si", 0.4859, 0.8959, 0.5051], ["O", 0.741, 0.1098, 0.6658], ["O", 0.6965, 0.544, 0.9586], ["O", 0.7713, 0.29, 0.5395], ["O", 0.5056, 0.7506, 0.5012], ["Si", 0.6536, 0.0634, 0.6284], ["O", 0.5659, 0.1675, 0.7217], ["Lu", 0.1602, 0.9035, 0.5051], ["O", 0.8132, 0.47, 0.5823], ["Si", 0.4972, 0.5274, 0.7518], ["Si", 0.3805, 0.5981, 0.9343], ["Si", 0.7028, 0.2001, 0.5086], ["O", 0.924, 0.3735, 0.9078], ["O", 0.1653, 0.8389, 0.7145], ["O", 0.2962, 0.6768, 0.9039], ["O", 0.4929, 0.5812, 0.6371], ["O", 0.6236, 0.6802, 0.8897], ["O", 0.1317, 0.9054, 0.568], ["O", 0.5332, 0.9601, 0.4622], ["O", 0.8639, 0.6268, 0.5302], ["O", 0.7781, 0.057, 0.8266], ["O", 0.9993, 0.3606, 0.5325], ["Si", 0.7488, 0.598, 0.7122], ["O", 0.2537, 0.7022, 0.5686], ["Si", 0.6284, 0.5524, 0.9123], ["Si", 0.3512, 0.1618, 0.8199], ["Si", 0.0825, 0.4182, 0.4969], ["O", 0.9711, 0.3409, 0.6828], ["O", 0.076, 0.0307, 0.4591], ["O", 0.6377, 0.5498, 0.5268], ["O", 0.4256, 0.8576, 0.8531], ["O", 0.6363, 0.9059, 0.7252], ["Si", 0.0529, 0.597, 0.8413], ["Si", 0.8821, 0.3499, 0.5643], ["O", 0.6839, 0.6686, 0.5921], ["O", 0.6196, 0.5989, 0.7353], ["O", 0.1192, 0.1987, 0.7332], ["O", 0.06, 0.6514, 0.7963], ["O", 0.468, 0.6911, 0.9615], ["O", 0.3811, 0.3552, 0.9933], ["O", 0.8083, 0.7328, 0.7237], ["Si", 0.1814, 0.8062, 0.5998], ["O", 0.2624, 0.8715, 0.637], ["O", 0.54, 0.386, 0.7605], ["O", 0.9157, 0.5318, 0.8486], ["O", 0.1317, 0.6251, 0.4233], ["O", 0.2395, 0.9016, 0.905], ["Si", 0.175, 0.3453, 0.8471], ["O", 0.5789, 0.9381, 0.5426], ["O", 0.2536, 0.4572, 0.5825], ["O", 0.2723, 0.801, 0.46], ["O", 0.8091, 0.294, 0.8431], ["Si", 0.025, 0.349, 0.6371], ["Si", 0.8743, 0.3702, 0.7182], ["O", 0.3413, 0.0827, 0.8615], ["O", 0.0073, 0.7875, 0.4892], ["O", 0.0774, 0.7258, 0.6232], ["O", 0.7298, 0.5687, 0.6639], ["O", 0.5433, 0.9902, 0.6524], ["O", 0.0778, 0.7117, 0.8746], ["O", 0.8121, 0.848, 0.5367], ["Si", 0.7276, 0.9585, 0.5508], ["O", 0.6627, 0.1437, 0.8905], ["O", 0.9883, 0.4662, 0.4604], ["O", 0.4739, 0.9982, 0.9199], ["O", 0.3235, 0.2307, 0.5793], ["O", 0.2521, 0.5892, 0.6552], ["Si", 0.2804, 0.3342, 0.6101], ["Si", 0.0348, 0.2263, 0.7728], ["O", 0.41, 0.8448, 0.7], ["O", 0.7425, 0.9765, 0.5997], ["O", 0.7712, 0.7371, 0.4664], ["Si", 0.2725, 0.8959, 0.6872], ["O", 0.8649, 0.3743, 0.989], ["O", 0.5455, 0.1991, 0.9596], ["O", 0.849, 0.5092, 0.732], ["O", 0.3682, 0.3889, 0.4327], ["O", 0.2785, 0.0432, 0.6995], ["O", 0.6746, 0.784, 0.7951], ["Si", 0.4884, 0.2502, 0.7536], ["O", 0.5906, 0.1584, 0.5981], ["O", 0.0918, 0.3065, 0.809], ["O", 0.3113, 0.3003, 0.8353], ["O", 0.8789, 0.9006, 0.4225], ["O", 0.2665, 0.0953, 0.7845], ["O", 0.5329, 0.554, 0.4572], ["O", 0.271, 0.5338, 0.9614], ["Si", 0.2554, 0.1408, 0.7357], ["O", 0.1632, 0.5324, 0.5133], ["O", 0.4522, 0.5931, 0.7928], ["Si", 0.8398, 0.4199, 0.869], ["Si", 0.7327, 0.8302, 0.7537], ["O", 0.9097, 0.137, 0.8923], ["Si", 0.1748, 0.7651, 0.9075], ["O", 0.4847, 0.1799, 0.7985], ["Si", 0.1023, 0.6051, 0.6516], ["O", 0.8862, 0.8778, 0.9806], ["O", 0.1581, 0.2867, 0.6341], ["Si", 0.3711, 0.954, 0.8839], ["O", 0.9884, 0.0957, 0.7913], ["Lu", 0.0235, 0.7404, 0.7408], ["Si", 0.7496, 0.5811, 0.5583], ["O", 0.7428, 0.3159, 0.705], ["Si", 0.3805, 0.5191, 0.6636], ["O", 0.094, 0.7617, 0.9523], ["Si", 0.7877, 0.1577, 0.8628], ["O", 0.155, 0.4908, 0.8543], ["O", 0.0418, 0.613, 0.6959], ["O", 0.7848, 0.1126, 0.7462], ["O", 0.4832, 0.5034, 0.9173], ["O", 0.6156, 0.772, 0.661], ["Si", 0.8744, 0.7536, 0.5049], ["O", 0.1292, 0.2646, 0.8872], ["O", 0.7048, 0.4552, 0.8852], ["O", 0.8616, 0.9034, 0.7673], ["O", 0.4045, 0.525, 0.7126], ["O", 0.0401, 0.4926, 0.6257], ["O", 0.1722, 0.3151, 0.4721], ["Si", 0.5906, 0.0857, 0.9294], ["Lu", 0.5373, 0.7194, 0.8321], ["Si", 0.5177, 0.6035, 0.5048], ["O", 0.3518, 0.2541, 0.734], ["O", 0.934, 0.2808, 0.6044], ["O", 0.0276, 0.2152, 0.9585], ["Si", 0.708, 0.1729, 0.709], ["O", 0.5566, 0.2023, 0.5079], ["O", 0.3955, 0.5513, 0.5254], ["O", 0.7543, 0.237, 0.4621], ["O", 0.3605, 0.9615, 0.5191], ["Si", 0.265, 0.5644, 0.5494], ["Si", 0.5469, 0.8796, 0.6855], ["O", 0.695, 0.0123, 0.9563], ["O", 0.7627, 0.067, 0.519], ["Si", 0.6268, 0.6442, 0.6375]]}, "definitions": "The barrier for holes is the channel's valence edge less the insulator's, and that for electrons is the insulator's conduction edge less the channel's. By our own rule, the glass's valence edge passes over one filled level for every 20 anions, which in oxides usually puts it 0.2 to 0.7 eV under the highest, and with nitrogen can put it further. Its conduction edge passes over up to as many empty levels that are spread over fewer than ten atoms.", "run_times": ["r²SCAN and HSE06 on the channel's crystal in our DFT code (8 atoms): 26 s on 16 vCPUs (Intel Xeon).", "melt, quench and vibrations of the glass with PET-MAD, 6 runs (115 atoms): 2,272 to 2,447 s each on 4 vCPUs (AMD EPYC).", "r²SCAN relaxation of the glass in our DFT code, 6 runs (115 atoms): 280 to 426 s each on 16 vCPUs (AMD EPYC, Intel Xeon).", "levels of the glass in our DFT code, once with HSE06 and twice with dielectric-dependent PBE0, 6 runs (115 atoms): 407 to 612 s each on 16 vCPUs (AMD EPYC, Intel Xeon).", "melt and quench of the insulator on the channel with PET-MAD, 10 runs (228 atoms): 899 to 1,506 s each on 16 vCPUs (AMD EPYC, Intel Xeon).", "r²SCAN relaxation of the stack in our DFT code, 10 runs (228 atoms): 119 to 189 s each on 16 vCPUs (AMD EPYC, Intel Xeon)."]}